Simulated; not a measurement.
{"material": "amorphous Al₂Ca₂O₅ on 4H-SiC", "family": "amorphous insulators on GaN and silicon carbide", "design": {"channel": "4H-SiC", "host": "Ca", "guest": "Al", "share": 0.5, "nitrogen": 0}, "what": "one cell of amorphous Al₂Ca₂O₅", "formula": "Al26Ca26O65", "method": "Quenched from the melt with the learned potential PET-MAD, which also gave the vibrations, and relaxed with its cell in r²SCAN (our DFT code). The gap with vibrations is from one snapshot, so its difference from the gap at rest is noisy. A gap is at Γ. It passes over one filled level for every 20 anions, and up to as many empty ones that are spread over fewer than ten atoms. Our DFT code is version 0.2.0, and VASP is version 6.6.1, in our patched build r10. PET-MAD gives forces in two ways, as the gradient of its energy and by a quicker direct prediction, which needn't agree with it. This cell was quenched with the gradient, and the glasses in the method's own check against measurements with the direct forces. The optical permittivity is from r²SCAN in VASP.", "check_against_measurements": {"summary": "Barriers for holes were compared with 18 photoemission values from three groups, mostly of simple oxides on GaN. A change of insulator within one group's values was 0.63 eV off, against 1.03 eV for predicting no change, but among the metal oxides alone it was hardly better than predicting no change. Barriers for electrons failed the same check (1.6 eV off, no better than no change), and oxynitrides, the interface's own dipole and the other properties are unchecked.", "properties": {"barrier for holes": {"bar": "missed, with an error in a change of 0.63 eV, where 0.5 was allowed and predicting no change gives 1.03", "least_change_taken_as_resolved": "0.65 eV"}}, "failed": {"barrier for electrons": "an error in a change of 1.63 eV, against a bar of 0.50 and 1.60 for predicting no change"}}, "known_limit": "Against 12 measured cases on GaN and SiC, ten of this method's conduction edges were within about 0.8 eV, as often high as low. MgO's was about 3 eV too low, and that of an oxide of Al and Ti 1.5 eV too high. So a change in the barrier for electrons between insulators was no better than predicting none.", "caveats": ["By our own rule, a cell is partly crystallised if its cations' strongest Bragg peak is over half a perfect crystal's. Glassy ones have 0.15 to 0.4 of it, and some lie between.", "The hybrid's gaps of these glasses can miss those of real films by about 2 eV either way. Silica's is 9.9 eV against a measured 8.9 (Afanas'ev and Stesmans, 2000), and MgO's barriers on GaN are 2.3 eV for holes and 0.1 for electrons, against a measured 1.2 and 2.8 (Supardan and colleagues, 2019)."], "quench_ps": 13.8, "partly_crystallised": false, "density_g_cm3": 2.831, "optical_permittivity_zz": 2.819, "gap_ev": {"r2scan": 3.876, "hse06": 4.873, "dielectric_dependent_pbe0": 6.57, "dielectric_dependent_pbe0_with_vibrations": 6.284}, "cations": {"Al": {"anions_around": 4.0, "median_bond_angstrom": 1.77}, "Ca": {"anions_around": 5.423, "median_bond_angstrom": 2.36}}, "largest_force_left_ev_angstrom": 0.033, "structure_from_learned_potential": {"lattice_angstrom": [[11.783, 0.0, 0.0], [0.0, 11.783, 0.0], [0.0, 0.0, 11.783]], "sites_fractional": [["Al", 0.3363, 0.3171, 0.2492], ["O", 0.3714, 0.9552, 0.6135], ["Al", 0.9025, 0.4943, 0.9725], ["O", 0.1532, 0.1969, 0.003], ["O", 0.8609, 0.5675, 0.3062], ["O", 0.1899, 0.79, 0.6294], ["O", 0.7219, 0.3695, 0.1471], ["Al", 0.1776, 0.115, 0.1231], ["O", 0.9136, 0.1963, 0.8117], ["Al", 0.4631, 0.8779, 0.5201], ["O", 0.4004, 0.275, 0.3779], ["Ca", 0.1301, 0.38, 0.0035], ["O", 0.0422, 0.0807, 0.1743], ["O", 0.963, 0.3472, 0.6388], ["Ca", 0.5541, 0.9759, 0.0344], ["O", 0.8812, 0.5683, 0.5805], ["O", 0.4735, 0.9787, 0.2073], ["O", 0.783, 0.3642, 0.4427], ["O", 0.3702, 0.7022, 0.1797], ["O", 0.404, 0.8058, 0.4046], ["O", 0.2305, 0.6169, 0.4699], ["O", 0.0307, 0.5663, 0.0037], ["O", 0.6446, 0.9744, 0.6765], ["O", 0.1566, 0.7708, 0.01], ["O", 0.8049, 0.861, 0.5367], ["Al", 0.675, 0.2195, 0.152], ["Ca", 0.2892, 0.125, 0.8897], ["O", 0.6568, 0.4813, 0.6725], ["Al", 0.1847, 0.9071, 0.9557], ["Al", 0.7402, 0.5869, 0.6078], ["Ca", 0.4695, 0.893, 0.7798], ["Ca", 0.2264, 0.6162, 0.0986], ["Ca", 0.7598, 0.2999, 0.626], ["O", 0.9339, 0.7584, 0.8957], ["Ca", 0.5913, 0.3491, 0.4108], ["O", 0.576, 0.19, 0.5381], ["Al", 0.7253, 0.6314, 0.3396], ["Ca", 0.5821, 0.8521, 0.2898], ["O", 0.6269, 0.5868, 0.2346], ["O", 0.4686, 0.3274, 0.9094], ["Ca", 0.964, 0.1367, 0.9931], ["Al", 0.8594, 0.8405, 0.4031], ["Al", 0.1528, 0.5309, 0.3775], ["O", 0.2529, 0.9965, 0.0596], ["Ca", 0.1105, 0.2735, 0.3689], ["O", 0.2577, 0.4338, 0.3218], ["O", 0.1625, 0.9414, 0.3191], ["O", 0.3079, 0.2343, 0.7399], ["Ca", 0.8319, 0.9046, 0.1471], ["O", 0.1366, 0.0327, 0.644], ["Al", 0.2184, 0.6397, 0.6247], ["O", 0.5564, 0.5123, 0.0181], ["O", 0.238, 0.2118, 0.2216], ["Al", 0.9613, 0.3356, 0.7905], ["Al", 0.8677, 0.3171, 0.1538], ["Al", 0.3342, 0.3836, 0.4593], ["Ca", 0.1729, 0.8018, 0.4358], ["Al", 0.9342, 0.9082, 0.8752], ["Al", 0.2311, 0.9275, 0.6793], ["O", 0.6384, 0.1963, 0.2918], ["O", 0.6555, 0.2391, 0.7983], ["Ca", 0.8312, 0.1706, 0.3656], ["Al", 0.6901, 0.8332, 0.6299], ["Al", 0.654, 0.0614, 0.5493], ["O", 0.3006, 0.4753, 0.9892], ["O", 0.0321, 0.4639, 0.4411], ["Ca", 0.1406, 0.2247, 0.6594], ["O", 0.9392, 0.3604, 0.0359], ["O", 0.8208, 0.1757, 0.1465], ["O", 0.7759, 0.5624, 0.018], ["O", 0.8953, 0.9648, 0.327], ["O", 0.5432, 0.7876, 0.6093], ["O", 0.9834, 0.757, 0.3958], ["O", 0.2154, 0.3395, 0.5281], ["O", 0.0897, 0.5781, 0.6625], ["O", 0.6593, 0.8337, 0.1126], ["Ca", 0.7675, 0.0745, 0.7958], ["Ca", 0.4108, 0.6202, 0.3457], ["O", 0.8668, 0.4444, 0.8366], ["Ca", 0.4488, 0.1471, 0.6701], ["Ca", 0.6678, 0.4303, 0.8536], ["Ca", 0.3114, 0.8866, 0.2125], ["O", 0.9413, 0.3363, 0.2793], ["O", 0.8176, 0.9612, 0.9539], ["Ca", 0.9548, 0.023, 0.5847], ["Ca", 0.484, 0.1062, 0.3443], ["O", 0.02, 0.1239, 0.4196], ["O", 0.6692, 0.6125, 0.4757], ["O", 0.4362, 0.3648, 0.158], ["O", 0.7912, 0.1176, 0.5511], ["O", 0.7402, 0.7101, 0.7033], ["O", 0.1053, 0.3576, 0.8203], ["O", 0.5477, 0.8065, 0.9155], ["O", 0.4802, 0.0785, 0.8607], ["O", 0.0536, 0.971, 0.9311], ["Al", 0.4355, 0.4192, 0.0214], ["Al", 0.0013, 0.4835, 0.5929], ["O", 0.3338, 0.5822, 0.694], ["O", 0.6068, 0.1671, 0.0346], ["Ca", 0.7315, 0.7622, 0.9298], ["O", 0.1064, 0.6078, 0.2603], ["Al", 0.6729, 0.5079, 0.1144], ["O", 0.4468, 0.4765, 0.4739], ["Al", 0.9715, 0.6735, 0.2701], ["Al", 0.0383, 0.0208, 0.3109], ["Ca", 0.502, 0.5915, 0.615], ["Al", 0.8928, 0.4385, 0.3786], ["O", 0.7583, 0.7747, 0.3186], ["O", 0.5705, 0.9697, 0.457], ["O", 0.2678, 0.9248, 0.8285], ["O", 0.9485, 0.748, 0.1424], ["Al", 0.0161, 0.7147, 0.0122], ["Ca", 0.5181, 0.7003, 0.0658], ["O", 0.9017, 0.9219, 0.7343], ["Ca", 0.9439, 0.7269, 0.6885], ["Al", 0.5525, 0.2045, 0.9009], ["Ca", 0.288, 0.4197, 0.7887]]}, "structure_after_r2scan": {"lattice_angstrom": [[11.747, -0.034, 0.28], [-0.034, 11.684, -0.24], [0.28, -0.24, 11.906]], "sites_fractional": [["Al", 0.3356, 0.3086, 0.2487], ["O", 0.3751, 0.9546, 0.6145], ["Al", 0.8984, 0.492, 0.9719], ["O", 0.15, 0.2011, 0.0087], ["O", 0.8614, 0.5652, 0.3083], ["O", 0.1831, 0.7921, 0.6272], ["O", 0.7189, 0.3753, 0.1571], ["Al", 0.1717, 0.116, 0.1217], ["O", 0.9185, 0.1877, 0.8124], ["Al", 0.4699, 0.8737, 0.5221], ["O", 0.4003, 0.2725, 0.3735], ["Ca", 0.1269, 0.3846, 0.0027], ["O", 0.0376, 0.0737, 0.1735], ["O", 0.9664, 0.3393, 0.6399], ["Ca", 0.567, 0.9763, 0.0357], ["O", 0.883, 0.5601, 0.5906], ["O", 0.4778, 0.977, 0.2085], ["O", 0.7842, 0.3624, 0.4454], ["O", 0.3653, 0.7073, 0.1776], ["O", 0.4136, 0.7959, 0.4094], ["O", 0.2264, 0.6193, 0.4646], ["O", 0.0287, 0.5652, 0.9941], ["O", 0.6441, 0.9789, 0.6762], ["O", 0.1574, 0.7714, 0.9994], ["O", 0.808, 0.864, 0.5377], ["Al", 0.6759, 0.2225, 0.1546], ["Ca", 0.2899, 0.1314, 0.8911], ["O", 0.6521, 0.4827, 0.6781], ["Al", 0.182, 0.9095, 0.9505], ["Al", 0.741, 0.5855, 0.6143], ["Ca", 0.4664, 0.8978, 0.7802], ["Ca", 0.2223, 0.6241, 0.0949], ["Ca", 0.7619, 0.3014, 0.6248], ["O", 0.9329, 0.7592, 0.8968], ["Ca", 0.5935, 0.3478, 0.414], ["O", 0.5781, 0.1881, 0.5357], ["Al", 0.7241, 0.6297, 0.3464], ["Ca", 0.5782, 0.843, 0.2851], ["O", 0.6205, 0.5876, 0.2481], ["O", 0.4803, 0.3308, 0.9121], ["Ca", 0.9603, 0.1394, 0.9954], ["Al", 0.8572, 0.842, 0.4011], ["Al", 0.1508, 0.5298, 0.3744], ["O", 0.2512, 0.9991, 0.0529], ["Ca", 0.1086, 0.2711, 0.3761], ["O", 0.2571, 0.428, 0.3253], ["O", 0.1599, 0.9355, 0.3136], ["O", 0.3132, 0.2428, 0.7454], ["Ca", 0.8334, 0.8964, 0.1455], ["O", 0.1396, 0.033, 0.6379], ["Al", 0.2168, 0.6423, 0.6186], ["O", 0.5536, 0.5174, 0.0271], ["O", 0.2348, 0.2033, 0.2255], ["Al", 0.9599, 0.329, 0.7903], ["Al", 0.8665, 0.3243, 0.1588], ["Al", 0.3327, 0.3851, 0.4568], ["Ca", 0.1763, 0.8062, 0.4348], ["Al", 0.9321, 0.9094, 0.8753], ["Al", 0.2322, 0.9301, 0.6762], ["O", 0.6375, 0.1945, 0.292], ["O", 0.6546, 0.2342, 0.7937], ["Ca", 0.8326, 0.167, 0.3618], ["Al", 0.6916, 0.8344, 0.6308], ["Al", 0.6574, 0.0592, 0.5483], ["O", 0.3014, 0.4803, 0.9851], ["O", 0.0316, 0.4614, 0.4425], ["Ca", 0.1513, 0.2236, 0.6621], ["O", 0.9357, 0.363, 0.0371], ["O", 0.8218, 0.1807, 0.1465], ["O", 0.7731, 0.5632, 0.0232], ["O", 0.8907, 0.9623, 0.3211], ["O", 0.5462, 0.788, 0.6116], ["O", 0.9832, 0.7589, 0.3914], ["O", 0.2148, 0.3436, 0.5335], ["O", 0.0912, 0.5747, 0.663], ["O", 0.6609, 0.8237, 0.1071], ["Ca", 0.7681, 0.0723, 0.7972], ["Ca", 0.4113, 0.6139, 0.3352], ["O", 0.8605, 0.4356, 0.8397], ["Ca", 0.4689, 0.163, 0.6875], ["Ca", 0.661, 0.4309, 0.8555], ["Ca", 0.3096, 0.8956, 0.2002], ["O", 0.9446, 0.3361, 0.2784], ["O", 0.811, 0.9623, 0.9548], ["Ca", 0.9566, 0.0279, 0.5882], ["Ca", 0.4871, 0.1013, 0.3564], ["O", 0.0178, 0.1191, 0.4188], ["O", 0.6772, 0.6077, 0.4843], ["O", 0.4267, 0.3643, 0.1522], ["O", 0.7936, 0.1186, 0.5488], ["O", 0.7407, 0.7155, 0.7053], ["O", 0.1016, 0.3569, 0.8215], ["O", 0.5465, 0.8141, 0.9118], ["O", 0.4804, 0.0805, 0.869], ["O", 0.0501, 0.9711, 0.933], ["Al", 0.4322, 0.4229, 0.0219], ["Al", 0.0043, 0.4763, 0.5954], ["O", 0.3307, 0.5913, 0.6873], ["O", 0.6148, 0.1705, 0.0344], ["Ca", 0.73, 0.7614, 0.9212], ["O", 0.1055, 0.5968, 0.2566], ["Al", 0.6677, 0.5123, 0.1211], ["O", 0.4467, 0.4784, 0.4681], ["Al", 0.9736, 0.6702, 0.2675], ["Al", 0.0362, 0.0153, 0.3071], ["Ca", 0.5027, 0.5932, 0.6092], ["Al", 0.8938, 0.4394, 0.3813], ["O", 0.7547, 0.773, 0.3215], ["O", 0.5787, 0.9637, 0.4563], ["O", 0.2647, 0.9305, 0.823], ["O", 0.9559, 0.7439, 0.1432], ["Al", 0.0164, 0.714, 0.0056], ["Ca", 0.5105, 0.7059, 0.0545], ["O", 0.9039, 0.9204, 0.7362], ["Ca", 0.9489, 0.7285, 0.6845], ["Al", 0.5577, 0.2044, 0.9076], ["Ca", 0.277, 0.4342, 0.7827]]}, "run_times": ["r²SCAN and HSE06 on the channel's crystal in our DFT code (8 atoms): 8 s on 16 vCPUs (Intel Xeon).", "melt and quench of the insulator on the channel with PET-MAD, 10 runs (288 atoms): 717 to 1,830 s each on 16 vCPUs (AMD EPYC, Intel Xeon).", "r²SCAN relaxation of the stack in our DFT code, 10 runs (384 atoms): 203 to 526 s each on 16 vCPUs (AMD EPYC, Intel Xeon).", "melt, quench and vibrations of the glass with PET-MAD, on its energy's gradient, 6 runs (117 atoms): 3,481 to 6,362 s each on 4 vCPUs (AMD EPYC).", "r²SCAN relaxation of the glass in our DFT code, 6 runs (117 atoms): 161 to 256 s each on 16 vCPUs (AMD EPYC, Intel Xeon).", "levels of the glass in our DFT code, once with HSE06 and twice with dielectric-dependent PBE0, 6 runs (117 atoms): 196 to 390 s each on 16 vCPUs (AMD EPYC, Intel Xeon)."]}